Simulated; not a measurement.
{"formula": "LaZrGa", "space_group": "P4/nmm", "property": "magnetic ordering temperature, exchange couplings and magnons", "method": {"name": "r²SCAN linear response, with a classical Monte Carlo", "program": "The DFT code and UppASD 6.0.2"}, "notes": ["The spins are turned slightly, with all the electrons free to relax, and the energy is mapped on E = −Σ J e·e over pairs of unit vectors, so a positive J favours parallel spins.", "The Curie–Weiss temperature is much rougher than an ordering temperature, and can have the wrong sign where couplings compete.", "A coupling's neighbours are the number of such pairs that an atom of its first site has, on average.", "The remaining notes are on the crystal's structure and ground state.", "r²SCAN can give a metal moments that are too large, or that the real one lacks, and can choose the wrong order."], "caution": "Some of these results are doubtful; see the notes after them.", "values": {"neel_temperature_K": 129, "mean_field_temperature_K": 171, "curie_weiss_temperature_K": 101, "model_keeps_the_order": true, "magnon_bandwidth_meV": 330, "fastest_magnon_speed_km_per_s": 44, "mean_spins_with_what_they_induce_μB": {"La": 0.39}, "chief_couplings": [{"pair": "La–La", "distance_Å": 3.94, "neighbours": 4, "spins": "parallel", "J_meV": 6.68}, {"pair": "La–La", "distance_Å": 4.43, "neighbours": 4, "spins": "parallel", "J_meV": 2.98}, {"pair": "La–La", "distance_Å": 6.27, "neighbours": 4, "spins": "parallel", "J_meV": -1.17}, {"pair": "La–La", "distance_Å": 6.47, "neighbours": 4, "spins": "opposed", "J_meV": -0.94}, {"pair": "La–La", "distance_Å": 9.19, "neighbours": 8, "spins": "opposed", "J_meV": -0.19}, {"pair": "La–La", "distance_Å": 10.2, "neighbours": 8, "spins": "opposed", "J_meV": -0.22}, {"pair": "La–La", "distance_Å": 10.9, "neighbours": 4, "spins": "opposed", "J_meV": -0.43}]}, "structure": {"origin_choice": 2, "cell": {"a": 4.431, "c": 8.048}, "sites": [["La", "2c", 0.25, 0.25, 0.3514], ["Zr", "2a", 0.75, 0.25, 0], ["Ga", "2c", 0.25, 0.25, 0.7687]], "relaxed_in": "r²SCAN", "starting_structure": "a calculated one from the Alexandria database"}, "ground_state": {"method": "r²SCAN", "program": "dft", "energy_above_hull_meV_per_atom": 66, "magnetic_order": "antiferromagnetic"}, "notes_on_the_results": {"notes": ["No d or f shell in it has a moment of over 0.25 μB, so the model takes the atoms with the largest moments for its spins. Such moments needn't act as rigid spins, so its temperatures may be far off.", "In this calculation it is a metal.", "All of one atom's couplings add up to: La +44.3 meV. In such a sum each counts as positive where it favours this order. The model fades them out between 12 and 24 Å, and each sum is of the faded ones, though the chief couplings are given whole. In the model, parallel spins lie 9.1 meV per spin above this order, with the structure held.", "In the model this order is stable against every small turn, so no spiral, canting or other order lies lower.", "Moments this small change their size as they turn, which the model leaves out, so the temperatures may be wrong by a factor of two or more.", "The magnons are from linear spin-wave theory without anisotropy. The higher magnons would be broadened by the electrons' spin flips. The model holds these small moments at a fixed size, so its magnons may be far off.", "The response is on a k-mesh of 363 points, with a smearing of 0.1 eV.", "A metal's distant couplings converge slowly. In our test on 142 metals of up to 16 atoms, by the force theorem, a k-mesh 1.5 times as fine, with the couplings faded out by 36 Å, changed the mean-field temperature by a median 1%. It changed those stiffnesses and magnon speeds that we would give as values by a median 3%, and one in ten by over 14%, and it reversed the order's stability against small turns in 9 of the metals."]}, "run_times": {"this_property": ["r²SCAN single point (12 atoms, 50 k-points, spin-polarised, light settings): 22 s on 4 vCPUs (AMD EPYC).", "r²SCAN single point with exchange couplings (12 atoms, 363 k-points, spin-polarised): 43 min on 16 vCPUs (Intel Xeon).", "UppASD, classical Heisenberg Monte Carlo temperature scan with the model's ground state and spin waves (4 spins and 1,464 couplings per cell, supercells of some thousands of spins): 6.5 min on 2 vCPUs (AMD EPYC).", "Together these used 12 vCPU-hours."]}}